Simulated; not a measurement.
{"formula": "PbCo2(HPO4)(PO4)(OH)·H2O", "space_group": "P2_1/m", "property": "magnetic ground state among collinear orders", "method": {"name": "r²SCAN+U (U = 2.3 eV on Co)", "program": "dft", "known_error": "On oxides and halides with a U in our tests, it told rightly whether a magnet has a net moment or is an antiferromagnet in 158 of 184, missed measured ordered moments by 0.3 μB on average, and gave an order to 10 of 11 that really have none. Its competing phases and elements may have used one too. Put on one zero, their energies agreed within 0.13 meV per atom in nine of ten, but about one magnetic run in fifty ended in another state."}, "notes": ["The moments are spins alone, and a site's is that within a sphere whose radius is about 0.4 of its atom's shortest bond.", "A label such as Co1 counts that element's sites, in the structure's order.", "The values with spin–orbit coupling rest on a further run, with no atom moved and the spins started along c. All the others leave it out.", "In our tests on oxides, the gap in r²SCAN with a U missed measured ones by 0.5 eV on average, and was about as often too wide as too narrow."], "caution": "Some of these results are doubtful; see the notes after them.", "structure": {"cell": {"a": 7.45, "b": 6.302, "c": 8.927, "beta": 114.03}, "sites": [["Pb", "2e", 0.4905, 0.25, 0.2651], ["Co", "2a", 0, 0, 0], ["Co", "2c", 0, 0, 0.5], ["H", "2e", 0.0521, 0.25, 0.2849], ["H", "2e", 0.2531, 0.25, 0.4623], ["H", "2e", 0.589, 0.25, 0.8825], ["H", "2e", 0.8075, 0.25, 0.1087], ["P", "2e", 0.2741, 0.25, 0.8248], ["P", "2e", 0.7106, 0.25, 0.6614], ["O", "2e", 0.1078, 0.25, 0.4123], ["O", "2e", 0.1793, 0.25, 0.9485], ["O", "2e", 0.4961, 0.25, 0.5347], ["O", "2e", 0.5052, 0.25, 0.9424], ["O", "2e", 0.842, 0.25, 0.5634], ["O", "2e", 0.9361, 0.25, 0.1075], ["O", "4f", 0.2341, 0.0472, 0.7229], ["O", "4f", 0.2509, 0.5525, 0.2265]], "relaxed_in": "r²SCAN+U (U = 2.3 eV on Co)", "starting_structure": "a measured one from the Crystallography Open Database"}, "values": {"magnetic_order": "ferrimagnetic", "kind_of_order_is_decided_in_this_method": false, "net_moment_μB_per_formula_unit": 3.0, "magnetisation_T": 0.18, "site_moments_μB": {"Co1": [2.6, -2.6], "Co2": 2.63, "O5": 0.04}, "with_spin_orbit": {"sizes_of_spin_moments_μB": {"Co": 2.61}, "net_spin_moment_μB_per_formula_unit": 3.0}, "without_it_on_the_same_k_points": {"sizes_of_spin_moments_μB": {"Co": 2.61}, "net_spin_moment_μB_per_formula_unit": 3.0}, "list_of_orders": [{"order": "the ground state's order (spins opposed in all of the Co1–Co1 pairs at 3.15 Å, none of the Co2–Co2 pairs at 3.15 Å and none of the Co1–Co1 pairs at 7.45 Å)", "energy_meV_per_magnetic_atom": -2.1}, {"order": "spins opposed in all of the Co1–Co1 pairs at 3.15 Å, none of the Co2–Co2 pairs at 3.15 Å and all of the Co1–Co1 pairs at 7.45 Å", "energy_meV_per_magnetic_atom": -2.1}, {"order": "spins opposed in half of the Co1–Co1 pairs at 3.15 Å, half of the Co2–Co2 pairs at 3.15 Å and none of the Co1–Co1 pairs at 7.45 Å", "energy_meV_per_magnetic_atom": -1.3}, {"order": "parallel spins", "energy_meV_per_magnetic_atom": 0}]}, "ground_state": {"method": "r²SCAN+U", "program": "dft", "energy_above_hull_meV_per_atom": 0}, "notes_on_the_results": {"notes": ["By their coarse meshes of k-points, the list's energies can be several meV off.", "The magnetic order is undecided, since the lowest states are too close to rank with confidence. One of them has opposed spins and no net moment, and the values are for another. Spins are opposed in all of the Co1–Co1 pairs at 3.15 Å and in none of the Co2–Co2 pairs at 3.15 Å.", "This is the lowest state found from 26 collinear starts. The list's distances and energies, per Co, are from rougher runs with fewer k-points, on the structure relaxed from parallel spins. With the full k-points, and relaxed only where that promised a gain, this state lies 2.1 meV per Co below parallel spins. Relaxing this order promised next to no gain, so its structure is the one to which the parallel start relaxed. The list leaves out further states, from −1.3 up.", "The electrons with a U may settle in several states, and this is the lowest that a search found in this cell."]}}